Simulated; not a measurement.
{"formula": "CsF", "space_group": "Fm-3m", "property": "the cohesive energy, and the share of it that comes from correlation", "method": {"name": "AFQMC on cohesion, starting from the crystal as relaxed in r²SCAN", "program": "Our DFT code; VASP 6.6.1", "as_run": ["Our DFT code calculated the energy by auxiliary-field quantum Monte Carlo (AFQMC) for the structure that r²SCAN relaxed, in a supercell of 8 atoms at one k-point, with a basis made from PBEsol's orbitals. VASP carried it to the infinite crystal by the random-phase approximation (RPA) on Hartree–Fock orbitals."], "by_quantity": ["cohesive energy: AFQMC"], "in_general": "Auxiliary-field quantum Monte Carlo (AFQMC), without a constraint, in a supercell of up to 168 electrons, carried to the infinite crystal by Hartree–Fock and the random-phase approximation (RPA). It leaves out vibrations and spin–orbit coupling. Our DFT code does the random walk, with harder atomic datasets than a ground state's, at their own cutoff. VASP gives Hartree–Fock and the RPA. Our own scripts choose the supercells, extrapolate in the basis and the k-mesh, and add the parts.", "caveats": ["The error is judged from tests against measurements, the walk's noise and the supercell's shape."]}, "notes": ["Our DFT code calculated the energy by auxiliary-field quantum Monte Carlo (AFQMC) for the structure that r²SCAN relaxed, in a supercell of 8 atoms at one k-point, with a basis made from PBEsol's orbitals. VASP carried it to the infinite crystal by the random-phase approximation (RPA) on Hartree–Fock orbitals.", "The error is judged from tests against measurements, the walk's noise and the supercell's shape. Much of it cancels between two forms of one formula, whose corrections have differed by about 0.02 eV per atom in our runs. The walk had 208 orbitals, and was carried to a complete basis by walking with more for each electron in a cell of 2 atoms."], "caution": "Some of these results are doubtful; see the notes after them.", "structure": {"cell": {"a": 6.012}, "sites": [["Cs", "4a", 0, 0, 0], ["F", "4b", 0.5, 0.5, 0.5]], "relaxed_in": "r²SCAN", "starting_structure": "a measured one from the Crystallography Open Database"}, "values": {"cohesive_energy_by_AFQMC_in_eV_per_atom": 3.72, "correction_by_AFQMC_to_the_cohesive_energy_in_eV_per_atom": 0.08, "share_of_the_cohesive_energy_that_comes_from_correlation_in_%": 34}, "notes_on_the_results": {"notes": ["Cohesive energy by AFQMC: 3.72 ± 0.06 eV per atom, from free atoms that are calculated in the same way, without zero-point motion.", "r²SCAN itself gives 3.64 eV per atom, so the correction by AFQMC is 0.08 ± 0.06.", "That correction is under twice its error, so it doesn't quite settle whether the two methods disagree.", "On the same structure, Hartree–Fock gives 2.45 eV per atom, and with the RPA's correlation on its orbitals it gives 3.47. The walk adds 0.25 to that, since the RPA overstates the free atoms' correlation more than the crystal's. So correlation gives 34 ± 1% of the cohesive energy."], "on_the_method": {"uncertainty_of_the_calculation": {"cohesive energy": "0.06 eV per atom"}}}, "run_times": {"this_calculation": ["Our DFT code, PBEsol ground state (2 atoms, 4×4×4 k-mesh): 2 s on 4 vCPUs (Intel Xeon).", "Our DFT code, free-projection AFQMC energy with its PBEsol orbitals (8 atoms, 1 k-point, 64 correlated electrons, 208 orbitals, statistical error of 0.9 meV per atom): 13 min on 32 vCPUs (Intel Xeon).", "Our DFT code, free-projection AFQMC energy with its PBEsol orbitals, 3 runs (2 atoms, 1 k-point, 16 correlated electrons): from 27 s (52 orbitals, statistical error of 1.7 meV per atom) to 3.0 min (184 orbitals, statistical error of 2.1 meV per atom) on 16 vCPUs, summing to 5.2 min."]}}